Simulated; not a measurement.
{"formula": "Tl2TiF6", "space_group": "P-3m1", "property": "elastic stiffness", "method": {"name": "r²SCAN, from the stresses under strains of about 1% with the atoms relaxed, at 0 K", "program": "dft", "known_error": "In our tests of r²SCAN on semiconductors and insulators without moments, the bulk modulus was typically 6% from the measured one (167 crystals), and the shear modulus 4%, mostly too high (57)."}, "notes": ["The constants are the independent ones, in Voigt's notation, with x along a and y in the plane of a and b.", "The first three moduli are a polycrystal's, as Hill's means of Reuss's and Voigt's bounds, and they give the sound speeds and the Debye temperature. The hydrostatic bulk modulus is a single crystal's, in the limit of zero pressure. The minimum conductivity is Cahill's estimate of what vibrations alone would carry in the same solid fully disordered, at high temperature, and isn't the crystal's.", "An elastically stable crystal can still have unstable vibrations.", "The values leave out spin–orbit coupling.", "The remaining notes are on the crystal's structure and ground state.", "The gap of a halide in r²SCAN is typically 25 to 35% too narrow, by our tests."], "structure": {"cell": {"a": 5.923, "c": 4.777}, "sites": [["Tl", "2d", "1/3", "2/3", 0.311], ["Ti", "1a", 0, 0, 0], ["F", "6i", 0.1515, 0.8485, 0.7797]], "relaxed_in": "r²SCAN", "starting_structure": "a calculated one from the Materials Project"}, "values": {"bulk_modulus_GPa": 34.7, "shear_modulus_GPa": 11.3, "young_modulus_GPa": 30.5, "poisson_ratio": 0.35, "elastically_stable": true, "elastic_constants_GPa": {"C11": 53.7, "C12": 33.5, "C13": 24.5, "C33": 44.1, "C44": 12.7, "C14": -3.0}, "density_g_per_cm3": 6.53, "hydrostatic_bulk_modulus_GPa": 34.2, "bulk_modulus_bounds_GPa": [34.2, 35.2], "shear_modulus_bounds_GPa": [10.9, 11.7], "universal_anisotropy_index": 0.41, "bulk_over_shear_modulus": 3.07, "young_moduli_along_x_y_z_GPa": [28.6, 28.6, 30.3], "linear_compressibilities_along_x_y_z_per_TPa": [7.41, 7.41, 14.4], "longitudinal_sound_speed_km_per_s": 2.76, "transverse_sound_speed_km_per_s": 1.31, "mean_sound_speed_km_per_s": 1.48, "debye_temperature_K": 174, "minimum_lattice_thermal_conductivity_W_per_m_K": 0.47}, "ground_state": {"method": "r²SCAN", "program": "dft", "energy_above_hull_meV_per_atom": 0, "magnetic_order": "none"}, "run_times": {"this_property": ["r²SCAN relaxation in a fixed cell for the elastic constants, 5 runs (9 atoms, 150 k-points): from 7 s (1 step) to 47 s (4 steps) on 4 vCPUs, summing to 1.7 min."]}}